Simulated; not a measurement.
{"formula": "OsCl4", "space_group": "Cmmm", "property": "altermagnetism and spin splitting", "method": {"name": "r²SCAN+rVV10", "program": "dft", "known_error": "Its classing of a given order agreed with a second analysis for all 137 antiferromagnets in our tests, so it is as sure as the calculated order and structure."}, "notes": ["These values belong to the calculated collinear order, which may well not be the real one, and another order would have others.", "The values leave out spin–orbit coupling.", "The remaining notes are on the crystal's structure and ground state.", "Without a U, the gap in r²SCAN+rVV10 of a compound with moments on an open d shell can be several times too narrow.", "The magnetic orders were compared without spin–orbit coupling, which is strong on Os, and can change which is lowest.", "r²SCAN+rVV10 can choose the wrong magnetic order, or give one to a crystal that really has none."], "caution": "The crystal's structure or ground state is in some doubt; see the notes after the results.", "values": {"is_altermagnet": false, "largest_spin_moment_within_a_sphere_μB": 1.05}, "structure": {"cell": {"a": 7.949, "b": 8.169, "c": 3.585}, "sites": [["Os", "2a", 0, 0, 0], ["Cl", "4g", 0.2846, 0, 0], ["Cl", "4j", 0, 0.1911, 0.5]], "relaxed_in": "r²SCAN+rVV10", "starting_structure": "a calculated one from the Materials Project"}, "ground_state": {"method": "r²SCAN+rVV10", "program": "dft", "energy_above_hull_meV_per_atom": 0, "magnetic_order": "antiferromagnetic"}, "notes_on_the_results": {"notes": ["In the calculated order, spins are parallel out to 3.58 Å, and opposed in all of the Os–Os pairs at 5.70 Å and in all at 6.73 Å. The real crystal's pattern can be another.", "It isn't an altermagnet, since a translation takes one spin's atoms to the other's, which makes the two spins' bands the same at every k-point. None of the orders that were searched is one.", "The remaining notes are on the crystal's structure and ground state.", "Learned potentials relaxed some other structures of this formula and put them higher, and DFT didn't calculate them, so one may still be lower.", "By the formula's charges, its Os has four 5d electrons, and in an octahedron spin–orbit coupling usually leaves such an ion with no moment (J = 0). So the real crystal may well have no moments on Os, and no order of them. In our tests K₂OsBr₆ and Ba₂YIrO₆ kept their moments even with the coupling, though both are really non-magnetic (Warzanowski et al., doi:10.1103/PhysRevB.108.125120, 2023; and Hammerath et al., arXiv:1707.06027, 2017)."]}}